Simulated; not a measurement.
{"formula": "K3TaO4", "space_group": "Fmm2", "property": "electric field gradients and quadrupole couplings", "method": {"name": "r²SCAN", "program": "dft", "known_error": "In our tests on 74 crystals, 83 quadrupole couplings of various elements lay typically 10% from the measured ones, and within 25% four times in five, though small ones can be far off."}, "notes": ["The gradients are for atoms at rest. Vzz is the tensor's principal value of largest size. A coupling is the size of eQVzz/h, for the isotope's tabulated quadrupole moment Q (Stone, IAEA, INDC(NDS)-0833, 2021). A site's number counts its element's sites in the structure's order.", "Spin–orbit coupling is left out, which can move the gradients at and beside Ta. In our tests it moved some heavy elements' by next to nothing, and Bi's in Bi₂Se₃ by over half.", "The remaining notes are on the crystal's structure and ground state.", "In a wide-gap oxide of Ti, V, Nb, Ta, Mo or W, the gap in r²SCAN is typically 0 to 15% below the measured edge of absorption, by our tests."], "caution": "Some of these results are doubtful; see the notes after them.", "values": {"sites": {"K1": {"Vzz_1e21_V_per_m2": 4.78, "asymmetry": 0.1, "Vzz_axis": "along b", "isotope": "39K", "quadrupole_coupling_size_MHz": 6.97, "highest_NQR_line_MHz": 3.49}, "K2": {"Vzz_1e21_V_per_m2": 3.31, "asymmetry": 0.84, "Vzz_axis": "along c", "isotope": "39K", "quadrupole_coupling_size_MHz": 4.82, "highest_NQR_line_MHz": 2.68}, "Ta": {"Vzz_1e21_V_per_m2": -22.3, "asymmetry": 0.1, "isotope": "181Ta", "quadrupole_coupling_size_MHz": 1706, "highest_NQR_line_MHz": 365}, "O1": {"Vzz_1e21_V_per_m2": 1.39, "asymmetry": 0.3, "isotope": "17O", "quadrupole_coupling_size_MHz": 0.86, "highest_NQR_line_MHz": 0.254}, "O2": {"Vzz_1e21_V_per_m2": 0.64, "asymmetry": 0.79, "isotope": "17O", "quadrupole_coupling_size_MHz": 0.397, "highest_NQR_line_MHz": 0.109}}}, "structure": {"cell": {"a": 8.087, "b": 10.482, "c": 7.043}, "sites": [["K", "4a", 0, 0, 0], ["K", "8b", 0.25, 0.25, 0.1645], ["Ta", "4a", 0, 0, 0.499], ["O", "8c", 0, 0.1547, 0.3662], ["O", "8d", 0.1805, 0, 0.66]], "relaxed_in": "r²SCAN", "starting_structure": "a calculated one, made by putting other elements into a structure from the Materials Project or the Crystallography Open Database and relaxing it with the learned potential PET-OMat"}, "ground_state": {"method": "r²SCAN", "program": "dft", "energy_above_hull_meV_per_atom": 37, "magnetic_order": "none"}, "notes_on_the_results": {"notes": ["Where the asymmetry is near 1, Vzz's sign and axis say little.", "The remaining notes are on the crystal's structure and ground state.", "The crystal's relaxation moved far from the starting structure.", "The crystal lies 37 meV per atom above another structure of this formula, one built by analogy with a form of K₃BiO₄, in space group P-1."]}, "run_times": {"this_property": ["r²SCAN single point with electric field gradients (8 atoms, 288 k-points): 7 s on 4 vCPUs (AMD EPYC)."]}}